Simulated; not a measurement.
{"molecule": "V(OH)2", "what": "How dihydroxovanadium ionises, takes up an electron and breaks into ions, in the gas", "formula": "H2O2V", "ligands": {"OH": "hydroxo"}, "about": "Each species is calculated as one molecule in vacuum, in its lowest form found. Molecules are chosen to fill series, and some have never been made.", "series": ["The ions of M(OH)2, in the gas", "The ions of VX2, in the gas", "The ions of VCp₂₋ₙ(OH)ₙ, in the gas", "The ions of V(OH)ₙ, in the gas", "Ions by the loss of OH from M(OH)2, in the gas", "Ions by the loss of X from VX2, in the gas", "Ions by the loss of OH from V(OH)ₙ, in the gas"], "method": {"program": "PySCF 2.15.1, with density fitting. Our own code converges most of its orbitals, by direct minimisation, moves the atoms, and does some of its sums in a faster order.", "structures": "Relaxed in ωB97X-D3(BJ) and def2-TZVP (def2-SVP on C and H past 12 atoms), with core potentials beyond Kr, and with diffuse s and p functions for an anion. Differences of its forces gave the harmonic vibrations. Hirshfeld's charges and spins rest on spherical, spin-restricted Hartree–Fock atoms in their ground configurations, with fractional fillings.", "search": "A neutral's shapes, conformers and spins were searched with the learned potential OrbMol-v2, and then with DFT. Each ion was relaxed in its likely spins, first in def2-SVP, from the neutral's structure, from forms that the potential proposed and, with up to 8 atoms, from stretched and bent ones. It's the lowest form that any start reached, even if its bonds changed. Other isomers weren't searched for, and may lie lower.", "energies": "Differences of single points on those structures, with all electrons and scalar relativity (X2C), in x2c-TZVPPall with diffuse s, p and d functions (on H, x2c-TZVPall with a diffuse s). Each electronic state is the lowest found in ωB97X-D3(BJ), and the other methods start from it. Open shells are unrestricted, and so is a singlet where that was found to lower it. The main method is ωB97M-V, whose VV10 term is added after convergence, and B2GP-PLYP is a double hybrid. Each species has the spin that is lowest in ωB97M-V, unless all three other functionals put another lower. PBE0, and r²SCAN more so, tend to spread a hole or an extra electron too widely, which makes such ions too stable. An anion counts only if it holds its electron, in ωB97M-V and at its own structure, since the energy of one that doesn't depends on the basis.", "CCSD(T)": "On BHandHLYP's determinant of the same state, in x2c-QZVPPall with diffuse s to f functions (on H, x2c-TZVPPall with diffuse s and p). The empty orbitals are cut to the natural ones with fillings over about 10⁻⁴, and MP2 adds the rest. The valence is correlated, with the outer core of groups 1 to 12 and the filled d shell of groups 13 and 14. It isn't extrapolated to a complete basis.", "shared_terms": "Every method's value includes the same spin–orbit shift, from two-component X2C with Boettger's screening, in a split-valence basis, with 30% exact and 70% non-collinear Slater exchange, whose spin part is scaled where a transition metal's spin would otherwise change. In tests that scaling itself lowered a state by up to 0.14 eV (2% of an ionisation energy), and which states had it isn't recorded. The shift can also miss much of a degenerate level's lowering, which matters most in small radicals of heavy metals. Adiabatic values and thresholds are for 0 K, with the same unscaled zero-point energies. Vertical ones have none. An affinity is positive where the anion lies below the neutral.", "neutrals_whose_search_was_refined_in_PBE0-D3(BJ)_in_dft": ["OH"]}, "checks_against_measurements": ["On 24 measured vertical ionisation energies of transition metals' compounds (d⁰ and d¹⁰ halides and oxides, metallocenes and two carbonyls), ωB97M-V is off by a mean of 0.22 eV (2.3%), which passes the limit of 5% that was set beforehand, as do its trends. It had no case like this one, so this counts as unchecked.", "On 23 measured adiabatic ionisation energies of transition metals' compounds (small oxides, carbonyls, Cp compounds and three monofluorides), ωB97M-V is off by a mean of 0.22 eV (2.9%), which passes the limit of 5% that was set beforehand, as do its trends. It had no case like this one, so this counts as unchecked.", "On 36 measured adiabatic electron affinities of transition metals' compounds (mostly oxides and carbonyls, with only two halides), ωB97M-V is off by a mean of 0.20 eV (9.8%), which passes the limit of 12% that was set beforehand, as do its trends. It had no case like this one, so this counts as unchecked.", "On 14 measured vertical detachment energies (two thirds of them of metal halides' closed-shell anions), ωB97M-V is off by a mean of 0.13 eV (2.7%), but that is too few to judge. It gave no value for 1 more. Its mean signed error is -2.0%, and its largest is 0.22 eV. Its differences between related molecules are 17% off, and 5 of the 5 that are clearly not zero have the right sign. The other methods' mean errors are PBE0-D3(BJ) 11.1% on 14, r²SCAN-D4 15.0% on 14, B2GP-PLYP-D3(BJ) 5.4% on 14, CCSD(T) 1.2% on 14.", "On 16 measured thresholds of dissociative ionisation (of halomethanes, three hydrides and three carbonyls), ωB97M-V is off by a mean of 0.25 eV (2.1%), which passes the limit of 3% that was set beforehand, as do its trends. It had no case like this one, so this counts as unchecked.", "Vertical affinities and the other thresholds have no check of their own."], "check_of_the_search": "120 of these molecules, of up to 25 atoms, were drawn at random and calculated again from other starts, with twice the search. Of 63 main-group ones, 59 kept their ionisation energies and adiabatic affinity within 0.05 eV (about 0.5% of an ionisation energy), and in 1 a value changed by over 0.2 eV or only one search found the ion. Of 57 with a transition metal, 54 kept their ionisation energies and adiabatic affinity within 0.05 eV (about 0.5% of an ionisation energy), and in none a value changed by over 0.2 eV or only one search found the ion.", "check_in_a_second_code": "Psi4 1.11 repeated ωB97M-V's single points for 56 small molecules drawn at random, from its own first guess and with no search for the electronic state. Of 99 adiabatic ionisation energies and affinities, 88 agree within 0.02 eV (about 0.2% of an ionisation energy, or 1% of an affinity), and 9 differ by over 0.1 eV. In 8 of those Psi4's total energies are the higher, as they would be if it stopped in a higher state. The median difference is 0.3 meV. ", "doubts": ["Some of these results are doubtful; see the notes after them."], "ionisation": {"vertical_ionisation_energy": {"eV": {"ωB97M-V": 7.76, "PBE0-D3(BJ)": 7.81, "r²SCAN-D4": 7.84, "B2GP-PLYP-D3(BJ)": 7.77, "CCSD(T)": 7.84}, "agreement": "They agree on its sign, and span 0.08 eV (1% of ωB97M-V's).", "of_which_eV": {"spin–orbit": 0.0}}, "adiabatic_ionisation_energy": {"eV": {"ωB97M-V": 7.57, "PBE0-D3(BJ)": 7.6, "r²SCAN-D4": 7.68, "B2GP-PLYP-D3(BJ)": 7.59, "CCSD(T)": 7.66}, "agreement": "They agree on its sign, and span 0.11 eV (1% of ωB97M-V's).", "of_which_eV": {"zero-point": 0.02, "spin–orbit": 0.0}}, "the_ion's_relaxation_from_the_neutral's_structure_in_ωB97M-V_eV": -0.21, "the_orbital_that_is_emptied_in_ωB97M-V": {"percent_on": {"V 3d": 56, "V 4s": 39}, "rms_radius_Å": 1.4, "without_that_electron_it_is_a": "triplet"}}, "attachment": {"vertical_electron_affinity": {"eV": {"ωB97M-V": 0.23, "PBE0-D3(BJ)": 0.08, "r²SCAN-D4": 0.06, "B2GP-PLYP-D3(BJ)": 0.03, "CCSD(T)": 0.18}, "agreement": "They leave its sign open, as one is within 0.05 eV of zero, and span 0.20 eV (87% of ωB97M-V's).", "of_which_eV": {"spin–orbit": 0.0}}, "adiabatic_electron_affinity": {"eV": {"ωB97M-V": 0.29, "PBE0-D3(BJ)": 0.11, "r²SCAN-D4": 0.09, "B2GP-PLYP-D3(BJ)": 0.07, "CCSD(T)": 0.22}, "agreement": "They agree on its sign, and span 0.22 eV (76% of ωB97M-V's).", "of_which_eV": {"zero-point": 0.05, "spin–orbit": 0.0}}, "anion's_vertical_detachment_energy": {"eV": {"ωB97M-V": 0.26, "PBE0-D3(BJ)": 0.1, "r²SCAN-D4": 0.08, "B2GP-PLYP-D3(BJ)": 0.05, "CCSD(T)": 0.21}, "agreement": "They leave its sign open, as one is within 0.05 eV of zero, and span 0.21 eV (81% of ωB97M-V's).", "of_which_eV": {"spin–orbit": 0.0}}, "the_ion's_relaxation_from_the_neutral's_structure_in_ωB97M-V_eV": -0.01, "the_extra_electron's_orbital_in_the_relaxed_anion_in_ωB97M-V": {"percent_on": {"V 4s": 61, "V 3d": 21, "beyond the free atoms' filled and partly filled shells": 17}, "rms_radius_Å": 2.9, "without_that_electron_it_is_a": "quartet"}}, "breaking": {"a_threshold_is": "The least energy that an electron has to bring, for two parts at rest in their lowest forms. An ion can appear later than that, since no barrier or rate of breaking is calculated, and attachment happens only at the molecule's resonances, which aren't calculated either. A negative threshold means that the step gives out energy. To break a bond into neutrals or an ion pair, an electron usually has to excite the molecule first, which can take several eV more than the energy given. Only the breaks that are listed were calculated, and another, such as one within a ligand or the loss of H2 or HX, may need less.", "breaks": [{"parts": [{"species": "V(OH)", "name": "hydroxovanadium", "spins": {"V(OH)": "quintet", "V(OH)⁺": "quartet", "V(OH)⁻": "quartet"}, "in_ωB97M-V_eV": {"adiabatic ionisation energy": 6.73, "adiabatic electron affinity": 0.76}}, {"species": "OH", "name": "hydroxyl radical", "spins": {"OH": "doublet", "OH⁺": "triplet", "OH⁻": "singlet"}, "in_ωB97M-V_eV": {"adiabatic ionisation energy": 12.98, "adiabatic electron affinity": 1.7}}], "thresholds": [{"bond dissociation energy at 0 K": "V(OH)2 → V(OH) + OH", "eV": {"ωB97M-V": 5.14, "PBE0-D3(BJ)": 5.0, "r²SCAN-D4": 5.05, "B2GP-PLYP-D3(BJ)": 5.27, "CCSD(T)": 5.42}, "agreement": "They agree on its sign, and span 0.42 eV (8% of ωB97M-V's).", "of_which_eV": {"zero-point": -0.15, "spin–orbit": 0.0}}, {"dissociative ionisation": "e⁻ + V(OH)2 → V(OH)⁺ + OH + 2 e⁻", "eV": {"ωB97M-V": 11.86, "PBE0-D3(BJ)": 11.88, "r²SCAN-D4": 12.0, "B2GP-PLYP-D3(BJ)": 11.99, "CCSD(T)": 12.2}, "agreement": "They agree on its sign, and span 0.34 eV (3% of ωB97M-V's).", "of_which_eV": {"zero-point": -0.15, "spin–orbit": 0.0}, "dissociation_energy_of_V(OH)2⁺_into_these_in_ωB97M-V_eV": 4.29}, {"dissociative ionisation": "e⁻ + V(OH)2 → V(OH) + OH⁺ + 2 e⁻", "eV": {"ωB97M-V": 18.11, "PBE0-D3(BJ)": 17.96, "r²SCAN-D4": 18.05, "B2GP-PLYP-D3(BJ)": 18.2, "CCSD(T)": 18.34}, "agreement": "They agree on its sign, and span 0.38 eV (2% of ωB97M-V's).", "of_which_eV": {"zero-point": -0.19, "spin–orbit": 0.0}, "dissociation_energy_of_V(OH)2⁺_into_these_in_ωB97M-V_eV": 10.54}, {"dissociative attachment": "e⁻ + V(OH)2 → V(OH)⁻ + OH", "eV": {"ωB97M-V": 4.38, "PBE0-D3(BJ)": 4.43, "r²SCAN-D4": 4.54, "B2GP-PLYP-D3(BJ)": 4.56, "CCSD(T)": 4.56}, "agreement": "They agree on its sign, and span 0.18 eV (4% of ωB97M-V's).", "of_which_eV": {"zero-point": -0.15, "spin–orbit": 0.0}, "dissociation_energy_of_V(OH)2⁻_into_these_in_ωB97M-V_eV": 4.67}, {"dissociative attachment": "e⁻ + V(OH)2 → V(OH) + OH⁻", "eV": {"ωB97M-V": 3.43, "PBE0-D3(BJ)": 3.43, "r²SCAN-D4": 3.44, "B2GP-PLYP-D3(BJ)": 3.53, "CCSD(T)": 3.64}, "agreement": "They agree on its sign, and span 0.21 eV (6% of ωB97M-V's).", "of_which_eV": {"zero-point": -0.14, "spin–orbit": 0.0}, "dissociation_energy_of_V(OH)2⁻_into_these_in_ωB97M-V_eV": 3.72}, {"ion pair": "e⁻ + V(OH)2 → V(OH)⁺ + OH⁻ + e⁻", "eV": {"ωB97M-V": 10.16, "PBE0-D3(BJ)": 10.3, "r²SCAN-D4": 10.38, "B2GP-PLYP-D3(BJ)": 10.26, "CCSD(T)": 10.42}, "agreement": "They agree on its sign, and span 0.26 eV (3% of ωB97M-V's).", "of_which_eV": {"zero-point": -0.14, "spin–orbit": 0.0}}]}], "notes": ["In ωB97M-V the lowest dissociative ionisation here is e⁻ + V(OH)2 → V(OH)⁺ + OH + 2 e⁻, at 11.86 eV. It's the lowest in the other methods too.", "In ωB97M-V the lowest dissociative attachment here is e⁻ + V(OH)2 → V(OH) + OH⁻, at 3.43 eV. It's the lowest in the other methods too."]}, "structures": [{"species": "V(OH)2", "spin": "quartet", "⟨S²⟩_in_ωB97M-V": 3.76, "spins_relaxed": ["doublet", "quartet"], "starts_relaxed": {"by the learned potential": 38, "by DFT": 10}, "in_ωB97X-D3(BJ)": {"parts": [{"part": "V", "count": 1, "Hirshfeld_charge_e": 0.43, "Hirshfeld_spin": 2.99}, {"part": "OH", "count": 2, "distances_Å": {"V–O": 1.788}, "Hirshfeld_charge_e": -0.22, "Hirshfeld_spin": 0.01}], "angles_degrees": {"O–V–O": [179]}, "zero_point_energy_eV": 0.696, "harmonic_wavenumbers_cm⁻¹": "57 58 381 384 431 434 663 794 4008 4011", "atoms_Å": "V 0.000 0.000 0.000; O -1.192 -1.113 -0.735; H -1.835 -1.706 -1.111; O 1.183 1.106 0.758; H 1.812 1.688 1.174"}}, {"species": "V(OH)2⁺", "spin": "triplet", "⟨S²⟩_in_ωB97M-V": 2.02, "spins_relaxed": ["singlet", "triplet"], "starts_relaxed": {"by the learned potential": 28, "by DFT": 5}, "in_ωB97X-D3(BJ)": {"parts": [{"part": "V", "count": 1, "Hirshfeld_charge_e": 1.05, "Hirshfeld_spin": 2.09}, {"part": "OH", "count": 2, "distances_Å": {"V–O": 1.713}, "Hirshfeld_charge_e": -0.02, "Hirshfeld_spin": -0.04}], "angles_degrees": {"O–V–O": [179]}, "zero_point_energy_eV": 0.72, "harmonic_wavenumbers_cm⁻¹": "55 58 443 446 538 540 832 942 3871 3885", "atoms_Å": "V 0.000 0.000 0.000; O -1.143 -1.057 -0.715; H -1.790 -1.650 -1.110; O 1.136 1.054 0.732; H 1.772 1.643 1.151"}}, {"species": "V(OH)2⁻", "spin": "triplet", "⟨S²⟩_in_ωB97M-V": 2.24, "spins_relaxed": ["singlet", "triplet", "quintet"], "electronic_energies_of_other_low_spins_over_this_one_eV": {"quintet": {"ωB97M-V": 0.27, "PBE0-D3(BJ)": -0.01, "r²SCAN-D4": -0.06, "B2GP-PLYP-D3(BJ)": 0.11}, "singlet": {"ωB97M-V": 0.49, "PBE0-D3(BJ)": 0.46, "r²SCAN-D4": 0.27, "B2GP-PLYP-D3(BJ)": 0.27, "note": "This is a mixture of spins (⟨S²⟩ is 1.00 in ωB97M-V), so the pure singlet's gap may differ much. It's probably about twice as large."}}, "starts_relaxed": {"by the learned potential": 60, "by DFT": 12}, "in_ωB97X-D3(BJ)": {"parts": [{"part": "V", "count": 1, "Hirshfeld_charge_e": -0.38, "Hirshfeld_spin": 2.06}, {"part": "OH", "count": 2, "distances_Å": {"V–O": 1.812}, "Hirshfeld_charge_e": -0.31, "Hirshfeld_spin": -0.03}], "angles_degrees": {"O–V–O": [179]}, "zero_point_energy_eV": 0.644, "harmonic_wavenumbers_cm⁻¹": "12i 10 206 214 274 280 598 713 4049 4052", "atoms_Å": "V 0.000 0.000 0.000; O -1.208 -1.118 -0.757; H -1.847 -1.709 -1.136; O 1.203 1.112 0.773; H 1.827 1.689 1.196"}}], "notes_on_the_results": {"doubts": ["The methods disagree on the spin of V(OH)2⁻: the quintet is lower in r²SCAN-D4, by up to 0.06 eV. The relaxed V(OH)2⁻ is taken as the triplet in every method.", "In ωB97M-V, V(OH)2⁻ is a mixture of spins (⟨S²⟩ is 2.24, against 2.00 for a pure triplet), and no energy is corrected for that.", "In ωB97M-V, V(OH)2⁻ at the neutral's structure is a mixture of spins (⟨S²⟩ is 2.24, against 2.00 for a pure triplet), and no energy is corrected for that."]}, "run_times": ["search over shapes, conformers and spins, with the learned potential OrbMol-v2, 2 runs (3 to 5 atoms): 12 to 30 s each on 4 vCPUs (AMD EPYC).", "ωB97X-D3(BJ) relaxations of a neutral species, with its vibrations, and its single points in four functionals and with spin–orbit coupling, and its ions at that structure, its Hartree–Fock orbitals and its dipole in small fields, in PySCF, 3 runs (2 to 5 atoms): 21 to 568 s each on 4 vCPUs (AMD EPYC).", "CCSD(T) in a quadruple-zeta basis, in PySCF, 6 runs (5 atoms): 149 to 415 s each on 8 vCPUs (AMD EPYC, Intel Xeon).", "search over the ions' shapes, conformers and spins, with the learned potential OrbMol-v2, 2 runs (3 to 5 atoms): 14 to 34 s each on 4 vCPUs (AMD EPYC).", "ωB97X-D3(BJ) relaxations of a cation, with its vibrations, and its single points in four functionals and with spin–orbit coupling, in PySCF, 3 runs (2 to 5 atoms): 16 to 164 s each on 4 vCPUs (AMD EPYC).", "ωB97X-D3(BJ) relaxations of an anion, with its vibrations, and its single points in four functionals and with spin–orbit coupling, in PySCF, 3 runs (2 to 5 atoms): 16 to 397 s each on 4 vCPUs (AMD EPYC).", "CCSD(T) in a quadruple-zeta basis, in PySCF, 6 runs (2 to 3 atoms): 8 to 318 s each on 4 vCPUs (AMD EPYC)."]}